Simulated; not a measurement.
{"formula": "Ni5B3", "space_group": "I4/mcm", "property": "plasma frequency and Fermi velocity", "method": {"name": "r²SCAN", "program": "The DFT code and BoltzTraP2 26.3.1", "known_error": "In our tests on 28 metals, its plasma frequencies missed the measured ones by 13% in the median and were mostly too high, most of all in the magnets Fe and FeSn, at 1.7 and 2.6 times the measured."}, "notes": ["BoltzTraP2 interpolated the bands from 153 irreducible k-points. The sums over the Fermi surface are at 300 K, without spin–orbit coupling. The plasma frequency is Drude's, unscreened. All electrons are taken to have one mean free path λ, which isn't calculated. Correlations that make electrons heavier are left out."], "structure": {"cell": {"a": 5.155, "c": 10.156}, "sites": [["Ni", "4c", 0, 0, 0], ["Ni", "16l", 0.1726, 0.6726, 0.147], ["B", "4a", 0, 0, 0.25], ["B", "8h", 0.3775, 0.8775, 0]], "relaxed_in": "r²SCAN", "starting_structure": "a calculated one, made by putting other elements into a structure from the Materials Project or the Crystallography Open Database and relaxing it with the learned potential PET-OMat"}, "values": {"plasma_frequency_eV": 3.49, "rms_fermi_velocity_1e5_m_per_s": 2.94, "resistivity_times_mean_free_path_1e-16_ohm_m2": 12.7, "lowest_plasma_frequency_eV": 2.8, "highest_plasma_frequency_eV": 3.79, "resistivity_times_mean_free_path_along_best_axis_1e-16_ohm_m2": 11.0, "resistivity_times_mean_free_path_along_worst_axis_1e-16_ohm_m2": 18.5}, "ground_state": {"method": "r²SCAN", "program": "dft", "energy_above_hull_meV_per_atom": 38, "magnetic_order": "none"}, "notes_on_the_results": {"notes": ["The plasma frequency is 3.79 eV in the ab plane and 2.80 along c, with a root mean square of 3.49. On their own k-mesh, these sums have 0.45 states per eV and atom at the Fermi level.", "The resistivity times λ is 11.0 × 10⁻¹⁶ Ω m² in the ab plane and 18.5 along c, with a harmonic mean of 12.7."]}, "run_times": {"this_property": ["r²SCAN single point with band energies, 3 runs (16 atoms, 400 k-points): from 10 s (bands at 66 k-points) to 20 s (bands at 320 k-points) on 16 vCPUs, summing to 43 s.", "BoltzTraP2, band interpolation and Boltzmann transport, 2 runs (16 atoms, 8 bands): 5 s (66 irreducible k-points) and 5 s (153 irreducible k-points) on 4 vCPUs (AMD EPYC).", "Together these used 12 vCPU-minutes."]}}